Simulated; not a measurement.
{"formula": "Ca3Ni4Ga7", "space_group": "C2/m", "property": "relaxed structure and formation energy", "method": {"name": "r²SCAN", "program": "dft", "known_error": "On alloys and other crystals with few anions or none in our tests, it missed measured formation enthalpies by 0.05 eV per atom and volumes by 1.5% on average. Its competing phases and elements may have used any of our builds. Put on one zero, their energies agreed within 0.13 meV per atom in nine of ten, but about one magnetic run in fifty ended in another state."}, "notes": ["A learned potential took the relaxation's first steps, and DFT finished it. No distortion of lower symmetry was looked for, except any that an order of spins or orbitals brings, so the crystal may be unstable against one.", "The hull is built from a list of measured and predicted phases of these elements, in the same method. Most of those were relaxed by a learned potential and then loosely by DFT, which in a few left the potential's cell as it was.", "In our tests the cohesive energies of 22 transition metals missed by 0.4 eV per atom on average, and a compound carries its elements' errors in proportion.", "The states at the Fermi level are averaged over about 0.1 eV.", "A label such as Ca1 counts that element's sites, in the structure's order.", "The formation energy is relative to fcc Ca, ferromagnetic fcc Ni and α-Ga.", "Our list of phases has no other structure of this formula, so none was compared."], "values": {"formation_energy_eV_per_atom": -0.44, "energy_above_hull_meV_per_atom": 87, "cohesive_energy_eV_per_atom": 3.64, "band_gap_eV": 0.0, "states_at_fermi_level_per_eV_per_atom": 0.43, "unenhanced_sommerfeld_coefficient_mJ_per_K2_per_mol_of_atoms": 1.01, "density_g_per_cm3": 5.97, "volume_Å3_per_atom": 16.75, "magnetic_order": "none", "dimensions_of_bonding": 3, "is_polar": false, "nearest_neighbours_Å": {"Ni–Ga": 2.4, "Ca–Ni": 2.9}, "neighbours": {"Ca1": "6 Ni (2 at 2.90 and 4 at 3.18 Å) and 10 Ga (2 at 3.14, 4 at 3.27 and 4 at 3.32 Å)", "Ca2": "4 Ni (2 at 2.94 and 2 at 2.97 Å) and 10 Ga at 2.96 to 3.22 Å", "Ni1": "6 Ga at 2.50 to 2.58 Å and 3 Ca (1 at 2.90 and 2 at 2.94 Å)", "Ni2": "5 Ga (3 at 2.40, 1 at 2.51 and 1 at 2.55 Å) and 4 Ca (2 at 2.97 and 2 at 3.18 Å)", "Ga1": "2 Ni at 2.50 Å (180° apart), 6 Ga (2 at 2.81 and 4 at 2.87 Å) and 4 Ca at 3.19 Å [cuboctahedron]", "Ga2": "3 Ni (2 at 2.40 and 1 at 2.51 Å), 3 Ga (1 at 2.81 and 2 at 2.82 Å) and 4 Ca (1 at 3.04, 2 at 3.06 and 1 at 3.14 Å)", "Ga3": "4 Ni (2 at 2.53, 1 at 2.55 and 1 at 2.58 Å), 1 Ga at 2.60 Å and 5 Ca (2 at 2.96, 1 at 3.09 and 2 at 3.32 Å) [2 more Ga at 3.19 Å]", "Ga4": "3 Ni (1 at 2.40 and 2 at 2.55 Å), 5 Ga (1 at 2.60, 2 at 2.82 and 2 at 2.87 Å) and 4 Ca (1 at 3.05, 1 at 3.22 and 2 at 3.27 Å)"}, "shortest_distances_of_other_pairs_Å": {"Ni–Ni": 3.74, "Ca–Ca": 3.85}, "lowest_mixture_of_other_formulas": [{"formula": "CaNi2Ga3", "space_group": "Cmcm", "share_of_atoms": 0.643, "formation_energy_eV_per_atom": -0.514, "structure_is_from": "the Materials Project"}, {"formula": "Ca3Ni4Ga4", "space_group": "I-43m", "share_of_atoms": 0.196, "formation_energy_eV_per_atom": -0.508, "structure_is_from": "the Materials Project"}, {"formula": "CaGa2", "space_group": "P6_3/mmc", "share_of_atoms": 0.161, "formation_energy_eV_per_atom": -0.601, "structure_is_from": "the Materials Project"}], "energy_above_that_mixture_meV_per_atom": 87}, "structure": {"cell": {"a": 15.141, "b": 4.137, "c": 9.036, "beta": 124.06}, "sites": [["Ca", "2a", 0, 0, 0], ["Ca", "4i", 0.3071, 0, 0.3017], ["Ni", "4i", 0.1175, 0, 0.8342], ["Ni", "4i", 0.3357, 0, 0.7054], ["Ga", "2c", 0, 0, 0.5], ["Ga", "4i", 0.1536, 0, 0.4184], ["Ga", "4i", 0.3194, 0, 0.9717], ["Ga", "4i", 0.4989, 0, 0.719]], "relaxed_in": "r²SCAN", "before_relaxation": {"source": "a guess, made by putting other elements into a known structure and scaling its cell", "space_group": "C2/m", "cell": {"a": 15.342, "b": 4.249, "c": 9.294, "beta": 124.21}, "sites": [["Ca", "2a", 0, 0, 0], ["Ca", "4i", 0.3054, 0, 0.3007], ["Ni", "4i", 0.115, 0, 0.8351], ["Ni", "4i", 0.3394, 0, 0.7156], ["Ga", "2c", 0, 0, 0.5], ["Ga", "4i", 0.1562, 0, 0.4235], ["Ga", "4i", 0.3169, 0, 0.975], ["Ga", "4i", 0.497, 0, 0.7026]]}}, "notes_on_the_results": {"notes": ["No lower state came from starting with parallel or opposed spins."]}, "run_times": {"relaxation_and_ground_state": ["The learned potential PET-OMat, first guess at the structure, which DFT may not use (14 atoms): 17 s on 4 vCPUs (AMD EPYC).", "r²SCAN single point, 3 runs (14 atoms): from 16 s (135 k-points, light settings) to 38 s (48 k-points, spin-polarised) on 4 vCPUs (Intel Xeon), summing to 89 s.", "r²SCAN single point, 10 runs: from 7 s (14 atoms, 180 k-points, light settings) to 26 s (28 atoms, 90 k-points, spin-polarised, light settings) on 16 vCPUs, summing to 2.6 min.", "r²SCAN relaxation (14 atoms, 160 k-points, 5 steps): 19 s on 16 vCPUs (Intel Xeon).", "r²SCAN single point with band energies (14 atoms, 225 k-points, bands at 315 k-points): 30 s on 16 vCPUs (Intel Xeon).", "Together these used 62 vCPU-minutes."]}}